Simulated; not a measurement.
{"formula": "RbBrO4", "space_group": "Pnma", "property": "refractive index and optical absorption", "method": {"name": "r²SCAN by independent particles, moved to HSE06's gap, without excitons, local fields, phonons or spin–orbit coupling", "program": "dft", "known_error": "In our tests on 54 crystals with direct gaps over 1.2 eV, it missed the refractive index measured below the gap by 3% on average, while Abbe numbers were about a quarter too high, and absorption near the edge was often only half the measured."}, "notes": ["The remaining notes are on the crystal's structure and ground state.", "The gap in r²SCAN is typically 20 to 30% too narrow, by our tests."], "structure": {"cell": {"a": 9.371, "b": 6.01, "c": 7.705}, "sites": [["Rb", "4c", 0.1782, 0.25, 0.1606], ["Br", "4c", 0.0725, 0.25, 0.6853], ["O", "4c", 0.2061, 0.25, 0.5515], ["O", "4c", 0.4225, 0.25, 0.9187], ["O", "8d", 0.0824, 0.0308, 0.8085]], "relaxed_in": "r²SCAN", "starting_structure": "a calculated one from the Materials Cloud three-dimensional crystals database, as copied in the data set Massive Atomic Diversity"}, "values": {"refractive_index_at_long_wavelengths": 1.62, "electronic_permittivity": 2.63, "refractive_index_at_589_nm": 1.64, "refractive_index_at_589_nm_by_polarisation": {"along a": 1.65, "along b": 1.63, "along c": 1.64}, "birefringence_at_long_wavelengths": 0.014, "birefringence_at_589_nm": 0.015, "abbe_number": 53, "onset_of_direct_absorption_at_1_per_μm_eV": 6.36, "onset_above_band_gap_eV": 0.64, "onset_of_direct_absorption_at_10_per_μm_eV": 6.86, "direct_absorption_at_589_nm_per_μm": 0, "efficiency_of_an_ideal_solar_cell_0.5_μm_thick_by_direct_absorption_percent": 0.0}, "ground_state": {"method": "r²SCAN", "program": "dft", "energy_above_hull_meV_per_atom": 253, "magnetic_order": "none"}, "notes_on_the_results": {"notes": ["Every transition is moved up by 1.40 eV, which makes the least direct gap 5.74 eV, as in HSE06. The band gap in HSE06 is 5.72 eV, and without phonons nothing is absorbed between the two.", "The transition across r²SCAN's least direct gap, at Γ, is forbidden or nearly so: its Kane energy 2|p|²/m is under 0.01 eV. The first transition at that point whose mean Kane energy is 1 eV or more lies 1.04 eV higher.", "Direct absorption that is under 1 per μm, but can still matter in a thick piece, begins at the least direct gap of 5.74 eV.", "The polarisations' onsets lie close together: their spread, from where one reaches 1 per μm to where all do, is 0.05 eV.", "Up to 13 eV, the mean ε₂, smoothed by 0.1 eV, has peaks of 2.7 at 7.9 eV, 4.3 at 9.3 eV, 4.6 at 11.0 eV and 3.6 at 12.4 eV.", "The onsets share the error of HSE06's gap. In our tests on crystals other than halides to which it gave 4 to 6 eV, HSE06 missed 14 measured band gaps by 0.4 eV on average, nearly always too narrow, and 28 edges of absorption by as much, either way."]}, "run_times": {"this_property": ["HSE06 single point with band energies (24 atoms, 12 k-points, bands at 8 k-points): 29 s on 16 vCPUs (AMD EPYC).", "r²SCAN single point with independent-particle optics, 2 runs (24 atoms, 54 k-points): 31 s (1 k-point for the optics, 47 empty bands) and 9.2 min (86 empty bands, k·p interpolation between the k-points) on 4 vCPUs (AMD EPYC).", "Together these used 47 vCPU-minutes."]}}